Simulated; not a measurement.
{"material": "amorphous Sc₀.₇Tm₀.₃O₁.₅ on 4H-SiC", "family": "amorphous insulators on GaN and silicon carbide", "design": {"channel": "4H-SiC", "host": "Sc", "guest": "Tm", "share": 0.3, "nitrogen": 0}, "what": "band alignment of amorphous Sc₀.₇Tm₀.₃O₁.₅ on 4H-SiC(0001)", "method": "The line-up is the mean of 10 stacks in r²SCAN, and the insulator's edges are the median of 6 vibrating cells in dielectric-dependent PBE0. All were quenched with the learned potential PET-MAD. The channel's edges are HSE06's, with spin–orbit coupling. The code is our DFT code, but for the channel's lattice and spin–orbit shift and the permittivity, which are VASP's. The interfaces are abrupt, with no interlayer. A stack has a gap if r²SCAN gives it over 0.3 eV at its one k-point. The others are averaged in, and the barriers are unsound if they are the majority. The optical permittivity is from r²SCAN in VASP.", "check_against_measurements": {"summary": "Barriers for holes were compared with 18 photoemission values from three groups, mostly of simple oxides on GaN. A change of insulator within one group's values was 0.63 eV off, against 1.03 eV for predicting no change, but among the metal oxides alone it was hardly better than predicting no change. Barriers for electrons failed the same check (1.6 eV off, no better than no change), and oxynitrides, the interface's own dipole and the other properties are unchecked.", "properties": {"barrier for holes": {"bar": "missed, with an error in a change of 0.63 eV, where 0.5 was allowed and predicting no change gives 1.03", "least_change_taken_as_resolved": "0.65 eV"}}, "failed": {"barrier for electrons": "an error in a change of 1.63 eV, against a bar of 0.50 and 1.60 for predicting no change"}}, "known_limit": "Against 12 measured cases on GaN and SiC, ten of this method's conduction edges were within about 0.8 eV, as often high as low. MgO's was about 3 eV too low, and that of an oxide of Al and Ti 1.5 eV too high. So a change in the barrier for electrons between insulators was no better than predicting none. Where our DFT code holds a lanthanide's 4f shell in the core, it uses pslibrary's PAW files with an added f projector. That projector was set by agreement with VASP, so a repeat in VASP isn't wholly independent.", "caveats": ["The learned potential treated Tm as Lu. DFT has Tm with its 4f shell in the core, so the edges leave out any 4f levels.", "By our own rule, a cell is partly crystallised if its cations' strongest Bragg peak is over half a perfect crystal's. Glassy ones have 0.15 to 0.4 of it, and some lie between.", "The hybrid's gaps of these glasses can miss those of real films by about 2 eV either way. Silica's is 9.9 eV against a measured 8.9 (Afanas'ev and Stesmans, 2000), and MgO's barriers on GaN are 2.3 eV for holes and 0.1 for electrons, against a measured 1.2 and 2.8 (Supardan and colleagues, 2019)."], "percent_of_stacks_with_a_gap": 100.0, "channel_gap_ev": 3.137, "values": {"electron_barrier_ev": 0.381, "hole_barrier_ev": 2.378, "insulator_gap_ev": 5.897}, "standard_errors_of_sampling": {"electron_barrier_ev": 0.146, "hole_barrier_ev": 0.08, "insulator_gap_ev": 0.137}, "partly_crystallised_but_counted_with_the_rest": {"stacks": "2 of 10", "cells_of_the_glass": "0 of 6"}, "definitions": "The barrier for holes is the channel's valence edge less the insulator's, and that for electrons is the insulator's conduction edge less the channel's. By our own rule, the glass's valence edge passes over one filled level for every 20 anions, which in oxides usually puts it 0.2 to 0.7 eV under the highest, and with nitrogen can put it further. Its conduction edge passes over up to as many empty levels that are spread over fewer than ten atoms.", "run_times": ["r²SCAN and HSE06 on the channel's crystal in our DFT code (8 atoms): 8 s on 16 vCPUs (Intel Xeon).", "melt, quench and vibrations of the glass with PET-MAD, 6 runs (100 atoms): 911 to 2,059 s each on 4 vCPUs (AMD EPYC, Intel Xeon).", "r²SCAN relaxation of the glass in our DFT code, 6 runs (100 atoms): 179 to 598 s each on 16 vCPUs (Intel Xeon).", "levels of the glass in our DFT code, once with HSE06 and twice with dielectric-dependent PBE0, 6 runs (100 atoms): 353 to 1,110 s each on 16 vCPUs (Intel Xeon).", "melt and quench of the insulator on the channel with PET-MAD, 10 runs (280 atoms): 1,234 to 3,355 s each on 16 vCPUs (AMD EPYC).", "r²SCAN relaxation of the stack in our DFT code, 10 runs (376 atoms): 330 to 681 s each on 16 vCPUs (Intel Xeon)."]}